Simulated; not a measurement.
{"formula": "BaAs2O6", "space_group": "C2/c", "property": "Seebeck coefficient against doping and temperature", "of": {"carriers": "electrons"}, "method": {"name": "Boltzmann equation at a constant relaxation time, on r²SCAN's bands with spin–orbit coupling", "program": "The DFT code and BoltzTraP2 26.3.1", "known_error": "In our only tests with gaps over 1 eV in r²SCAN, on three oxides and TiCoSb, whose gaps reach 2.2 eV, it fell short of all 14 measured coefficients, typically by a third. Our checks add no k-points between the lines that a note describes, so a value can occasionally be off by several times what they show, above all where many bands cross near an edge, as in a supercell."}, "notes": ["Each mass is that of one parabolic band with as many electrons and the same conductivity or Seebeck coefficient.", "The values without an axis are for grains of all orientations side by side. In so low a symmetry the axes are the conductivity's principal ones, which are found anew at each doping and temperature.", "While one sign of carrier conducts, the coefficient depends on how the relaxation time changes with energy, and not on its length. The second set of values has scattering in proportion to the density of states, which in doped crystals missed measurements by more, nearly always falling short, and sometimes had the wrong sign.", "The highest power factor is sought among the dopings of 10¹⁷ to 10²¹ per cm³ that give the coefficient the carriers' own sign, and leave the Fermi level within 0.5 eV of the gap.", "Doping only moves the Fermi level in the static crystal's bands, which is crude at 10²¹ per cm³. Phonon drag and polarons are left out, and whether the crystal can be so doped or so heated isn't calculated.", "The remaining notes are on the crystal's structure and ground state.", "A real form can lie above another if it is made at high pressure or temperature. DFT can also misrank two forms, as r²SCAN puts rutile above anatase, and hcp Co above bcc.", "The gap in r²SCAN is typically 20 to 30% too narrow, by our tests."], "caution": "Some of these results are doubtful; see the notes after them.", "values": {"net_doping_per_cm3": [1e+18, 1e+19, 1e+20, 1e+21], "seebeck_coefficient_microvolt_per_K": {"300 K": [-410, -218, -72, null], "600 K": [-501, -306, -131, null], "900 K": [-556, -359, -174, -41]}, "seebeck_coefficient_with_scattering_by_density_of_states_microvolt_per_K": {"300 K": [-362, -174, -42, null], "600 K": [-448, -254, -84, null], "900 K": [-498, -301, -118, 18]}, "seebeck_coefficient_by_axis_microvolt_per_K": {"best conducting": {"300 K": [-410, -219, -73, null], "600 K": [-503, -308, -134, null], "900 K": [-561, -364, -180, -65]}, "second": {"300 K": [-410, -219, -73, null], "600 K": [-501, -306, -130, null], "900 K": [-554, -357, -171, -17]}, "third": {"300 K": [-408, -217, -70, null], "600 K": [-498, -302, -127, null], "900 K": [-550, -353, -167, -22]}}, "conductivity_over_relaxation_time_1e18_per_ohm_m_s": {"300 K": [0.053, 0.52, 4.8, null], "600 K": [0.049, 0.49, 4.6, null], "900 K": [0.045, 0.45, 4.2, 25]}, "conductivity_over_relaxation_time_by_axis_1e18_per_ohm_m_s": {"best conducting": {"300 K": [0.059, 0.59, 5.4, null], "600 K": [0.056, 0.55, 5.2, null], "900 K": [0.052, 0.52, 4.9, 35]}, "second": {"300 K": [0.059, 0.58, 5.4, null], "600 K": [0.056, 0.55, 5.2, null], "900 K": [0.051, 0.51, 4.8, 25]}, "third": {"300 K": [0.04, 0.4, 3.6, null], "600 K": [0.037, 0.36, 3.3, null], "900 K": [0.033, 0.33, 3.0, 15]}}, "fermi_level_above_the_conduction_band_bottom_eV": {"300 K": [-0.06, 0.01, 0.14, null], "600 K": [-0.17, -0.05, 0.12, null], "900 K": [-0.31, -0.13, 0.09, 0.48]}, "conductivity_mass_in_electron_masses": {"300 K": [0.53, 0.54, 0.59, null], "600 K": [0.57, 0.58, 0.62, null], "900 K": [0.62, 0.62, 0.67, 1.1]}, "seebeck_mass_in_electron_masses": {"300 K": [0.52, 0.52, 0.54, null], "600 K": [0.53, 0.53, 0.54, null], "900 K": [0.54, 0.54, 0.55, 0.45]}, "highest_power_factor_over_relaxation_time_1e10_W_per_m_K2_s": {"300 K": 2.9, "600 K": 7.8, "900 K": 13}, "doping_at_that_power_factor_per_cm3": {"300 K": 3e+19, "600 K": 9e+19, "900 K": 1e+20}, "seebeck_coefficient_at_that_power_factor_microvolt_per_K": {"300 K": -133, "600 K": -141, "900 K": -152}, "gap_of_these_bands_eV": 3.85}, "structure": {"cell": {"a": 7.358, "b": 17.848, "c": 4.991, "beta": 128.47}, "sites": [["Ba", "4e", 0, 0.1442, 0.25], ["As", "4e", 0, 0.5344, 0.25], ["As", "4e", 0, 0.6878, 0.25], ["O", "8f", 0.1443, 0.2678, 0.6459], ["O", "8f", 0.1776, 0.4695, 0.6059], ["O", "8f", 0.1834, 0.3844, 0.0374]], "relaxed_in": "r²SCAN", "starting_structure": "a calculated one from the Materials Project"}, "ground_state": {"method": "r²SCAN", "program": "dft", "energy_above_hull_meV_per_atom": 10, "magnetic_order": "none"}, "notes_on_the_results": {"notes": ["The bands have a gap of 3.85 eV, against a gap of 3.85 eV without spin–orbit coupling.", "Within 0.3 eV of their bottom, the conduction bands have minima at Γ (one valley).", "The sums count the calculated bands' states within 1.2 eV of the band edges, with BoltzTraP2's limit on the Fermi function's argument (fd._FD_XMAX) set to 60. For the second set, our script finds the mean squared velocity at each energy in bins of 0.005 meV, on up to eight randomly shifted k-meshes.", "BoltzTraP2 interpolated the bands from 477 k-points that symmetry leaves distinct, and misses further points near the edges by about 1 meV. The crystal's lattice planes lie up to 8.9 Å apart, so each k-point near a band edge was put on a line of 12 across the zone, at right angles to those planes. As a check, the sums were repeated with lines of half as many, and with a Fourier series that is smoother from one line to the next, each time with other random shifts. That changes the given tables of Seebeck coefficients and conductivities by 1% or less, with a coefficient's size taken as at least 86 μV/K and at most 500.", "A null Seebeck coefficient at one doping is where the Fermi level would lie over 0.5 eV beyond the gap, which wasn't calculated.", "The remaining notes are on the crystal's structure and ground state.", "The crystal lies 10 meV per atom above another structure of this formula, one built by analogy with a form of SrAs₂O₆, in space group P6_3/mcm."]}, "run_times": {"this_property": ["r²SCAN+SOC single point with band energies, 5 runs (18 atoms, 36 k-points): from 14 s (bands at 13 k-points) to 1.8 min (bands at 161 k-points) on 16 vCPUs, summing to 4.8 min.", "BoltzTraP2, band interpolation and Boltzmann transport, 3 runs (18 atoms, 12 bands): from 15 s (278 irreducible k-points) to 18 s (477 irreducible k-points) on 4 vCPUs (AMD EPYC), summing to 48 s.", "BoltzTraP2, band interpolation and search for valleys (18 atoms, 12 bands, 160 irreducible k-points): 3 s on 4 vCPUs (AMD EPYC).", "Together these used 80 vCPU-minutes."]}}